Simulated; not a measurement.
{"formula": "Sr2ScPt4Ge3", "space_group": "P-4m2", "property": "electric field gradients and quadrupole couplings", "method": {"name": "r²SCAN", "program": "dft", "known_error": "These runs use's own PAW data, which differ from the ground state's."}, "notes": ["The gradients are for atoms at rest. Vzz is the tensor's principal value of largest size. A coupling is the size of eQVzz/h, for the isotope's tabulated quadrupole moment Q (Stone, IAEA, INDC(NDS)-0833, 2021). A site's number counts its element's sites in the structure's order.", "Spin–orbit coupling is left out, which can move the gradients at and beside Pt. In our tests it moved some heavy elements' by next to nothing, and Bi's in Bi₂Se₃ by over half."], "caution": "Some of these results are doubtful; see the notes after them.", "structure": {"cell": {"a": 4.335, "c": 10.758}, "sites": [["Sr", "2g", 0, 0.5, 0.2614], ["Sc", "1a", 0, 0, 0], ["Pt", "1c", 0.5, 0.5, 0.5], ["Pt", "1d", 0, 0, 0.5], ["Pt", "2g", 0, 0.5, 0.8555], ["Ge", "1b", 0.5, 0.5, 0], ["Ge", "2g", 0, 0.5, 0.6235]], "relaxed_in": "r²SCAN", "starting_structure": "a calculated one from the Alexandria database"}, "values": {"sites": {"Sr": {"Vzz_1e21_V_per_m2": 2.86, "asymmetry": 0.01, "isotope": "87Sr", "quadrupole_coupling_size_MHz": 21.1, "highest_NQR_line_MHz": 3.51}, "Sc": {"Vzz_1e21_V_per_m2": 2.32, "asymmetry": 0.0, "isotope": "45Sc", "quadrupole_coupling_size_MHz": 12.3, "highest_NQR_line_MHz": 2.64}, "Pt1": {"Vzz_1e21_V_per_m2": 10.3, "asymmetry": 0.0, "Vzz_axis": "along c"}, "Pt2": {"Vzz_1e21_V_per_m2": 5.64, "asymmetry": 0.0, "Vzz_axis": "along c"}, "Pt3": {"Vzz_1e21_V_per_m2": 38.5, "asymmetry": 0.26, "Vzz_axis": "at right angles to c"}, "Ge1": {"Vzz_1e21_V_per_m2": 3.15, "asymmetry": 0.0, "isotope": "73Ge", "quadrupole_coupling_size_MHz": 14.9, "highest_NQR_line_MHz": 2.49}, "Ge2": {"Vzz_1e21_V_per_m2": -2.94, "asymmetry": 0.31, "isotope": "73Ge", "quadrupole_coupling_size_MHz": 14.0, "highest_NQR_line_MHz": 2.31}}}, "ground_state": {"method": "r²SCAN", "program": "dft", "energy_above_hull_meV_per_atom": 74, "magnetic_order": "none"}, "notes_on_the_results": {"notes": ["By Löwdin's projections in the DFT code, Pt1's d orbitals hold 9.02 electrons, and dxy + dx²−y² − (dxz + dyz)/2 − dz² is −0.06, with z along the axis of Vzz; Pt2's d orbitals hold 9.01 electrons, and dxy + dx²−y² − (dxz + dyz)/2 − dz² is −0.03, with z along the axis of Vzz; Pt3's d orbitals hold 9.02 electrons, and dxy + dx²−y² − (dxz + dyz)/2 − dz² is −0.01, with z along the axis of Vzz. These counts move charge from anions to cations, so they compare only between sites with like neighbours, and to about 0.03 electron. A positive imbalance makes Vzz more positive, but uneven p orbitals, which aren't counted, often outweigh it.", "The gradient at Pt1, Pt2 and Pt3 is what is left of large parts that cancel.", "At Sr, Sc, Ge1 and Ge2, a coarser mesh of k-points may change the gradient by up to a quarter, or by 0.04 × 10²¹ V/m² where it is small.", "We haven't compared a gradient at Pt1, Pt2 and Pt3 with measurement, so the known error doesn't cover it."]}, "run_times": {"this_property": ["r²SCAN single point with electric field gradients (10 atoms, 1,960 k-points): 2.5 min on 4 vCPUs (Intel Xeon).", "r²SCAN single point with electric field gradients on a coarser k-mesh as a check (10 atoms, 968 k-points): 1.7 min on 4 vCPUs (Intel Xeon).", "r²SCAN single point (10 atoms, 432 k-points): 37 s on 4 vCPUs (AMD EPYC).", "Together these used 19 vCPU-minutes."]}}